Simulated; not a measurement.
{"formula": "Sr2Nb2O7", "space_group": "Cmcm", "property": "vacancy", "of": {"defect": "Nb vacancy", "charge": 0}, "method": {"name": "r²SCAN supercell, relaxed in a fixed cell", "program": "dft", "known_error": "In 25 pure metals the vacancy's energy was 0.3 eV from the measured one on average and up to 1.1 eV off, and five vacancies other than O's in compounds with a gap were 0.2 to 1.1 eV too low; no alloy or metallic compound was checked, and of magnetic compounds only two oxides, whose O vacancies were 0.3 and 0.9 eV too high."}, "notes": ["Only the neutral defect was calculated, though in a crystal with a gap a charged one may cost less.", "An element's sites are numbered in the order in which the structure lists them.", "The remaining notes are on the crystal's structure and ground state.", "The gap in r²SCAN is typically 20 to 30% too narrow, by our tests."], "caution": "Some of these results are doubtful; see the notes after them.", "structure": {"cell": {"a": 3.968, "b": 27.192, "c": 5.706}, "sites": [["Sr", "4c", 0, 0.2881, 0.25], ["Sr", "4c", 0, 0.5528, 0.25], ["Nb", "4c", 0, 0.1608, 0.25], ["Nb", "4c", 0, 0.9444, 0.25], ["O", "4a", 0, 0, 0], ["O", "4c", 0, 0.4528, 0.25], ["O", "4c", 0, 0.6504, 0.25], ["O", "8f", 0, 0.0997, 0.0071], ["O", "8f", 0, 0.2072, 0.0117]], "relaxed_in": "r²SCAN", "starting_structure": "a guess, made by putting other elements into another crystal's structure, and relaxing or resizing it with learned potentials"}, "values": {"formation_energy_with_its_atom_put_in_its_element_eV": null, "element_as": null, "change_of_net_moment_muB": null}, "ground_state": {"method": "r²SCAN", "program": "dft", "energy_above_hull_meV_per_atom": 6, "magnetic_order": "none"}, "notes_on_the_results": {"notes": ["Those differ slightly, which adds to the error of any difference between the runs, and can by itself fail a check.", "Its energy isn't settled. The crystal itself has a lower form, into which the defect lets it relax. With the atom put back, the supercell of 132 atoms relaxes to 3 meV per atom under the crystal, or 0.46 eV in all. There O has moved furthest, by 0.36 Å, and to within 0.1 Å the space group is Cmc2_1. In a supercell of 132 atoms that repeats every 11.4 Å, the calculation gave 13.63 eV for the vacancy on Nb1, against bcc Nb (space group Im-3m). The vacancy is set against the supercell relaxed without it, which lies 0.46 eV under the undistorted crystal. The cell's net moment changed by 1.00 μB. A lone vacancy's energy in this crystal may be very different, so nothing here counts as a value. A learned potential (PET-OMat) finds the crystal itself ready to distort, as DFT does, so DFT started from the undistorted crystal. There was no general search for other minima, and one may be lower. Nine further starting structures for DFT, on one of the sites, had a new bond or two between the vacancy's anions, or one anion moved into the empty site. One of the second kind gave the lowest form. Its lead over the other forms may include the crystal's own gain. Such a starting structure might lower another site too.", "The remaining notes are on the crystal's structure and ground state.", "The crystal lies 6 meV per atom above another structure of this formula, in space group Pna2_1."]}, "run_times": {"this_property": ["The learned potential PET-OMat, relaxations of a supercell with a vacancy (131 atoms, 2 defect positions): 4.3 min on 16 vCPUs (AMD EPYC).", "r²SCAN relaxation in a fixed cell, 23 runs (6 k-points): from 1.9 min (132 atoms, 8 steps) to 5.5 min (131 atoms, spin-polarised, 14 steps) on 16 vCPUs (AMD EPYC), summing to 76 min.", "r²SCAN single point, 26 runs: from 72 s (131 atoms, 6 k-points, spin-polarised) to 3.8 min (131 atoms, 15 k-points, spin-polarised) on 16 vCPUs (AMD EPYC), summing to 49 min.", "r²SCAN single point, 2 runs (22 atoms): 16 s (90 k-points) and 22 s (36 k-points) on 4 vCPUs (AMD EPYC).", "r²SCAN single point, 4 runs (131 atoms, 6 k-points, spin-polarised): 7.3 to 13 min each on 16 vCPUs (AMD EPYC), summing to 40 min.", "Together these used 45 vCPU-hours.", "Its runs, timed or not, include those on the perfect crystal, but not any shared ones behind its element's energy."]}}